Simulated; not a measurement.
{"molecule": "IrMeF3", "what": "How trifluoro(methyl)iridium ionises, takes up an electron and breaks into ions, in the gas", "formula": "CH3F3Ir", "ligands": {"Me": "methyl"}, "about": "Each species is calculated as one molecule in vacuum, in its lowest form found. Molecules are chosen to fill series, and some have never been made.", "series": ["The ions of MMeF3, in the gas", "The ions of IrF3X, in the gas", "The ions of IrMeFₙ, in the gas", "Ions by the loss of Me from MMeF3, in the gas", "Ions by the loss of X from IrF3X, in the gas", "Ions by the loss of Me from IrMeFₙ, in the gas", "Ions by the loss of F from MMeF3, in the gas", "Ions by the loss of F from IrF3X, in the gas", "Ions by the loss of F from IrMeFₙ, in the gas"], "method": {"program": "PySCF 2.15.1, with density fitting. Our own code converges most of its orbitals, by direct minimisation, moves the atoms, and does some of its sums in a faster order.", "structures": "Relaxed in ωB97X-D3(BJ) and def2-TZVP (def2-SVP on C and H past 12 atoms), with core potentials beyond Kr, and with diffuse s and p functions for an anion. Differences of its forces gave the harmonic vibrations. Hirshfeld's charges and spins rest on spherical, spin-restricted Hartree–Fock atoms in their ground configurations, with fractional fillings.", "search": "A neutral's shapes, conformers and spins were searched with the learned potential OrbMol-v2, and then with DFT. Each ion was relaxed in its likely spins, first in def2-SVP, from the neutral's structure, from forms that the potential proposed and, with up to 8 atoms, from stretched and bent ones. It's the lowest form that any start reached, even if its bonds changed. Other isomers weren't searched for, and may lie lower.", "energies": "Differences of single points on those structures, with all electrons and scalar relativity (X2C), in x2c-TZVPPall with diffuse s, p and d functions (on H, x2c-TZVPall with a diffuse s). Each electronic state is the lowest found in ωB97X-D3(BJ), and the other methods start from it. Open shells are unrestricted, and so is a singlet where that was found to lower it. The main method is ωB97M-V, whose VV10 term is added after convergence, and B2GP-PLYP is a double hybrid. Each species has the spin that is lowest in ωB97M-V, unless all three other functionals put another lower. PBE0, and r²SCAN more so, tend to spread a hole or an extra electron too widely, which makes such ions too stable. An anion counts only if it holds its electron, in ωB97M-V and at its own structure, since the energy of one that doesn't depends on the basis.", "CCSD(T)": "On BHandHLYP's determinant of the same state, in x2c-QZVPPall with diffuse s to f functions (on H, x2c-TZVPPall with diffuse s and p). The empty orbitals are cut to the natural ones with fillings over about 10⁻⁴, and MP2 adds the rest. The valence is correlated, with the outer core of groups 1 to 12 and the filled d shell of groups 13 and 14. It isn't extrapolated to a complete basis.", "shared_terms": "Every method's value includes the same spin–orbit shift, from two-component X2C with Boettger's screening, in a split-valence basis, with 30% exact and 70% non-collinear Slater exchange, whose spin part is scaled where a transition metal's spin would otherwise change. In tests that scaling itself lowered a state by up to 0.14 eV (2% of an ionisation energy), and which states had it isn't recorded. The shift can also miss much of a degenerate level's lowering, which matters most in small radicals of heavy metals. Adiabatic values and thresholds are for 0 K, with the same unscaled zero-point energies. Vertical ones have none. An affinity is positive where the anion lies below the neutral.", "neutrals_whose_search_was_refined_in_PBE0-D3(BJ)_in_dft": ["IrF3", "CH3"]}, "checks_against_measurements": ["On 24 measured vertical ionisation energies of transition metals' compounds (d⁰ and d¹⁰ halides and oxides, metallocenes and two carbonyls), ωB97M-V is off by a mean of 0.22 eV (2.3%), which passes the limit of 5% that was set beforehand, as do its trends. It had no case like this one, so this counts as unchecked.", "On 23 measured adiabatic ionisation energies of transition metals' compounds (small oxides, carbonyls, Cp compounds and three monofluorides), ωB97M-V is off by a mean of 0.22 eV (2.9%), which passes the limit of 5% that was set beforehand, as do its trends. It had no case like this one, so this counts as unchecked.", "On 36 measured adiabatic electron affinities of transition metals' compounds (mostly oxides and carbonyls, with only two halides), ωB97M-V is off by a mean of 0.20 eV (9.8%), which passes the limit of 12% that was set beforehand, as do its trends. It had no case like this one, so this counts as unchecked.", "On 14 measured vertical detachment energies (two thirds of them of metal halides' closed-shell anions), ωB97M-V is off by a mean of 0.13 eV (2.7%), but that is too few to judge. It gave no value for 1 more. Its mean signed error is -2.0%, and its largest is 0.22 eV. Its differences between related molecules are 17% off, and 5 of the 5 that are clearly not zero have the right sign. The other methods' mean errors are PBE0-D3(BJ) 11.1% on 14, r²SCAN-D4 15.0% on 14, B2GP-PLYP-D3(BJ) 5.4% on 14, CCSD(T) 1.2% on 14.", "On 16 measured thresholds of dissociative ionisation (of halomethanes, three hydrides and three carbonyls), ωB97M-V is off by a mean of 0.25 eV (2.1%), which passes the limit of 3% that was set beforehand, as do its trends. It had no case like this one, so this counts as unchecked.", "Vertical affinities and the other thresholds have no check of their own."], "check_of_the_search": "120 of these molecules, of up to 25 atoms, were drawn at random and calculated again from other starts, with twice the search. Of 63 main-group ones, 59 kept their ionisation energies and adiabatic affinity within 0.05 eV (about 0.5% of an ionisation energy), and in 1 a value changed by over 0.2 eV or only one search found the ion. Of 57 with a transition metal, 54 kept their ionisation energies and adiabatic affinity within 0.05 eV (about 0.5% of an ionisation energy), and in none a value changed by over 0.2 eV or only one search found the ion.", "check_in_a_second_code": "Psi4 1.11 repeated ωB97M-V's single points for 56 small molecules drawn at random, from its own first guess and with no search for the electronic state. Of 99 adiabatic ionisation energies and affinities, 88 agree within 0.02 eV (about 0.2% of an ionisation energy, or 1% of an affinity), and 9 differ by over 0.1 eV. In 8 of those Psi4's total energies are the higher, as they would be if it stopped in a higher state. The median difference is 0.3 meV. ", "doubts": ["Some of these results are doubtful; see the notes after them."], "ionisation": {"vertical_ionisation_energy": {"eV": {"ωB97M-V": 11.0, "PBE0-D3(BJ)": 10.84, "r²SCAN-D4": 10.52, "B2GP-PLYP-D3(BJ)": 11.14, "CCSD(T)": 10.9}, "agreement": "They agree on its sign, and span 0.62 eV (6% of ωB97M-V's).", "of_which_eV": {"spin–orbit": -0.27}}, "adiabatic_ionisation_energy": {"eV": {"ωB97M-V": 9.63, "PBE0-D3(BJ)": 9.59, "r²SCAN-D4": 9.59, "B2GP-PLYP-D3(BJ)": 9.47, "CCSD(T)": 9.57}, "agreement": "They agree on its sign, and span 0.16 eV (2% of ωB97M-V's).", "of_which_eV": {"zero-point": 0.03, "spin–orbit": -0.13}}, "the_ion's_relaxation_from_the_neutral's_structure_in_ωB97M-V_eV": -1.54, "the_orbital_that_is_emptied_in_ωB97M-V": {"percent_on": {"Ir 5d": 40, "C 2p": 25, "F 2p": 25}, "rms_radius_Å": 1.7, "without_that_electron_it_is_a": "triplet"}}, "attachment": {"vertical_electron_affinity": {"eV": {"ωB97M-V": 3.3, "PBE0-D3(BJ)": 3.1, "r²SCAN-D4": 2.82, "B2GP-PLYP-D3(BJ)": 3.22, "CCSD(T)": 3.28}, "agreement": "They agree on its sign, and span 0.48 eV (15% of ωB97M-V's).", "of_which_eV": {"spin–orbit": 0.16}}, "adiabatic_electron_affinity": {"eV": {"ωB97M-V": 3.82, "PBE0-D3(BJ)": 3.61, "r²SCAN-D4": 3.39, "B2GP-PLYP-D3(BJ)": 3.77, "CCSD(T)": 3.88}, "agreement": "They agree on its sign, and span 0.49 eV (13% of ωB97M-V's).", "of_which_eV": {"zero-point": 0.03, "spin–orbit": 0.13}}, "anion's_vertical_detachment_energy": {"eV": {"ωB97M-V": 4.19, "PBE0-D3(BJ)": 3.99, "r²SCAN-D4": 3.7, "B2GP-PLYP-D3(BJ)": 4.17, "CCSD(T)": 4.23}, "agreement": "They agree on its sign, and span 0.53 eV (13% of ωB97M-V's).", "of_which_eV": {"spin–orbit": 0.13}}, "the_ion's_relaxation_from_the_neutral's_structure_in_ωB97M-V_eV": -0.52, "the_extra_electron's_orbital_in_the_relaxed_anion_in_ωB97M-V": {"percent_on": {"Ir 5d": 80, "F 2p": 15}, "rms_radius_Å": 1.3, "without_that_electron_it_is_a": "quartet"}}, "breaking": {"a_threshold_is": "The least energy that an electron has to bring, for two parts at rest in their lowest forms. An ion can appear later than that, since no barrier or rate of breaking is calculated, and attachment happens only at the molecule's resonances, which aren't calculated either. A negative threshold means that the step gives out energy. To break a bond into neutrals or an ion pair, an electron usually has to excite the molecule first, which can take several eV more than the energy given. Only the breaks that are listed were calculated, and another, such as one within a ligand or the loss of H2 or HX, may need less.", "breaks": [{"parts": [{"species": "IrF3", "name": "iridium trifluoride", "spins": {"IrF3": "triplet", "IrF3⁺": "doublet", "IrF3⁻": "quartet"}, "in_ωB97M-V_eV": {"adiabatic ionisation energy": 10.84, "adiabatic electron affinity": 2.95}}, {"species": "CH3", "name": "methyl radical", "spins": {"CH3": "doublet", "CH3⁺": "singlet", "CH3⁻": "singlet"}, "in_ωB97M-V_eV": {"adiabatic ionisation energy": 9.74, "adiabatic electron affinity": 0.05}}], "thresholds": [{"bond dissociation energy at 0 K": "IrMeF3 → IrF3 + CH3", "eV": {"ωB97M-V": 2.09, "PBE0-D3(BJ)": 2.2, "r²SCAN-D4": 2.31, "B2GP-PLYP-D3(BJ)": 2.13, "CCSD(T)": 2.11}, "agreement": "They agree on its sign, and span 0.22 eV (11% of ωB97M-V's).", "of_which_eV": {"zero-point": -0.19, "spin–orbit": -0.15}}, {"dissociative ionisation": "e⁻ + IrMeF3 → IrF3⁺ + CH3 + 2 e⁻", "eV": {"ωB97M-V": 12.93, "PBE0-D3(BJ)": 12.94, "r²SCAN-D4": 12.94, "B2GP-PLYP-D3(BJ)": 12.87, "CCSD(T)": 12.94}, "agreement": "They agree on its sign, and span 0.07 eV (1% of ωB97M-V's).", "of_which_eV": {"zero-point": -0.17, "spin–orbit": -0.4}, "dissociation_energy_of_IrMeF3⁺_into_these_in_ωB97M-V_eV": 3.3}, {"dissociative ionisation": "e⁻ + IrMeF3 → IrF3 + CH3⁺ + 2 e⁻", "eV": {"ωB97M-V": 11.83, "PBE0-D3(BJ)": 12.19, "r²SCAN-D4": 12.46, "B2GP-PLYP-D3(BJ)": 11.9, "CCSD(T)": 11.92}, "agreement": "They agree on its sign, and span 0.63 eV (5% of ωB97M-V's).", "of_which_eV": {"zero-point": -0.15, "spin–orbit": -0.15}, "dissociation_energy_of_IrMeF3⁺_into_these_in_ωB97M-V_eV": 2.2}, {"dissociative attachment": "e⁻ + IrMeF3 → IrF3⁻ + CH3", "eV": {"ωB97M-V": -0.85, "PBE0-D3(BJ)": -0.63, "r²SCAN-D4": -0.47, "B2GP-PLYP-D3(BJ)": -0.82, "CCSD(T)": -0.9}, "agreement": "They agree on its sign, and span 0.43 eV (51% of ωB97M-V's).", "of_which_eV": {"zero-point": -0.23, "spin–orbit": -0.09}, "dissociation_energy_of_IrMeF3⁻_into_these_in_ωB97M-V_eV": 2.97}, {"dissociative attachment": "e⁻ + IrMeF3 → IrF3 + CH3⁻", "eV": {"ωB97M-V": 2.04, "PBE0-D3(BJ)": 2.27, "r²SCAN-D4": 2.44, "B2GP-PLYP-D3(BJ)": 2.18, "CCSD(T)": 2.06}, "agreement": "They agree on its sign, and span 0.40 eV (20% of ωB97M-V's).", "of_which_eV": {"zero-point": -0.22, "spin–orbit": -0.15}, "dissociation_energy_of_IrMeF3⁻_into_these_in_ωB97M-V_eV": 5.86}, {"ion pair": "e⁻ + IrMeF3 → IrF3⁻ + CH3⁺ + e⁻", "eV": {"ωB97M-V": 8.88, "PBE0-D3(BJ)": 9.36, "r²SCAN-D4": 9.69, "B2GP-PLYP-D3(BJ)": 8.95, "CCSD(T)": 8.91}, "agreement": "They agree on its sign, and span 0.81 eV (9% of ωB97M-V's).", "of_which_eV": {"zero-point": -0.19, "spin–orbit": -0.09}}]}, {"parts": [{"species": "IrMeF2", "name": "difluoro(methyl)iridium", "spins": {"IrMeF2": "triplet", "IrMeF2⁺": "quartet", "IrMeF2⁻": "doublet"}, "in_ωB97M-V_eV": {"adiabatic ionisation energy": 9.85, "adiabatic electron affinity": 2.24}}, {"species": "F", "name": "fluorine atom", "spins": {"F": "doublet", "F⁺": "triplet", "F⁻": "singlet"}, "in_ωB97M-V_eV": {"adiabatic ionisation energy": 17.43, "adiabatic electron affinity": 3.34}}], "thresholds": [{"bond dissociation energy at 0 K": "IrMeF3 → IrMeF2 + F", "eV": {"ωB97M-V": 2.73, "PBE0-D3(BJ)": 2.77, "r²SCAN-D4": 3.15, "B2GP-PLYP-D3(BJ)": 2.64, "CCSD(T)": 2.64}, "agreement": "They agree on its sign, and span 0.51 eV (19% of ωB97M-V's).", "of_which_eV": {"zero-point": -0.06, "spin–orbit": -0.02}}, {"dissociative ionisation": "e⁻ + IrMeF3 → IrMeF2⁺ + F + 2 e⁻", "eV": {"ωB97M-V": 12.58, "PBE0-D3(BJ)": 12.48, "r²SCAN-D4": 12.79, "B2GP-PLYP-D3(BJ)": 12.49, "CCSD(T)": 12.52}, "agreement": "They agree on its sign, and span 0.31 eV (2% of ωB97M-V's).", "of_which_eV": {"zero-point": -0.05, "spin–orbit": -0.03}, "dissociation_energy_of_IrMeF3⁺_into_these_in_ωB97M-V_eV": 2.95}, {"dissociative ionisation": "e⁻ + IrMeF3 → IrMeF2 + F⁺ + 2 e⁻", "eV": {"ωB97M-V": 20.16, "PBE0-D3(BJ)": 20.2, "r²SCAN-D4": 20.67, "B2GP-PLYP-D3(BJ)": 20.01, "CCSD(T)": 19.97}, "agreement": "They agree on its sign, and span 0.70 eV (3% of ωB97M-V's).", "of_which_eV": {"zero-point": -0.06, "spin–orbit": -0.02}, "dissociation_energy_of_IrMeF3⁺_into_these_in_ωB97M-V_eV": 10.53}, {"dissociative attachment": "e⁻ + IrMeF3 → IrMeF2⁻ + F", "eV": {"ωB97M-V": 0.48, "PBE0-D3(BJ)": 0.67, "r²SCAN-D4": 1.15, "B2GP-PLYP-D3(BJ)": 0.41, "CCSD(T)": 0.39}, "agreement": "They agree on its sign, and span 0.76 eV (158% of ωB97M-V's).", "of_which_eV": {"zero-point": -0.11, "spin–orbit": 0.0}, "dissociation_energy_of_IrMeF3⁻_into_these_in_ωB97M-V_eV": 4.31}, {"dissociative attachment": "e⁻ + IrMeF3 → IrMeF2 + F⁻", "eV": {"ωB97M-V": -0.61, "PBE0-D3(BJ)": -0.45, "r²SCAN-D4": -0.14, "B2GP-PLYP-D3(BJ)": -0.72, "CCSD(T)": -0.7}, "agreement": "They agree on its sign, and span 0.58 eV (95% of ωB97M-V's).", "of_which_eV": {"zero-point": -0.06, "spin–orbit": -0.02}, "dissociation_energy_of_IrMeF3⁻_into_these_in_ωB97M-V_eV": 3.22}, {"ion pair": "e⁻ + IrMeF3 → IrMeF2⁺ + F⁻ + e⁻", "eV": {"ωB97M-V": 9.24, "PBE0-D3(BJ)": 9.26, "r²SCAN-D4": 9.5, "B2GP-PLYP-D3(BJ)": 9.14, "CCSD(T)": 9.18}, "agreement": "They agree on its sign, and span 0.36 eV (4% of ωB97M-V's).", "of_which_eV": {"zero-point": -0.05, "spin–orbit": -0.03}}]}], "notes": ["In ωB97M-V the lowest dissociative ionisation here is e⁻ + IrMeF3 → IrF3 + CH3⁺ + 2 e⁻, at 11.83 eV. It's the lowest in the other methods too.", "In ωB97M-V the lowest dissociative attachment here is e⁻ + IrMeF3 → IrF3⁻ + CH3, at -0.85 eV. It's the lowest in the other methods too."]}, "structures": [{"species": "IrMeF3", "spin": "quartet", "⟨S²⟩_in_ωB97M-V": 3.76, "spins_relaxed": ["doublet", "quartet", "sextet"], "electronic_energies_of_other_low_spins_over_this_one_eV": {"doublet": {"ωB97M-V": 0.02, "PBE0-D3(BJ)": 0.1, "r²SCAN-D4": 0.27, "B2GP-PLYP-D3(BJ)": 0.01}}, "starts_relaxed": {"by the learned potential": 42, "by DFT": 15}, "in_ωB97X-D3(BJ)": {"parts": [{"part": "Ir", "count": 1, "Hirshfeld_charge_e": 0.6, "Hirshfeld_spin": 2.16}, {"part": "Me", "count": 1, "distances_Å": {"Ir–C": 2.032}, "Hirshfeld_charge_e": 0.0, "Hirshfeld_spin": 0.15}, {"part": "F", "count": 2, "distances_Å": {"Ir–F": 1.844}, "Hirshfeld_charge_e": -0.18, "Hirshfeld_spin": 0.22}, {"part": "F", "count": 1, "distances_Å": {"Ir–F": 1.91}, "Hirshfeld_charge_e": -0.24, "Hirshfeld_spin": 0.25}], "angles_degrees": {"C–Ir–F": [89, 90, 153], "F–Ir–F": [92, 172]}, "zero_point_energy_eV": 1.168, "harmonic_wavenumbers_cm⁻¹": "121 135 190 198 231 251 587 606 693 704 757 831 1262 1424 1451 3033 3155 3206", "atoms_Å": "Ir 0.000 0.000 0.000; C 0.441 0.651 1.874; H 0.174 -0.107 2.607; H -0.062 1.596 2.070; H 1.530 0.798 1.860; F -0.138 1.750 -0.564; F 0.385 -1.725 0.526; F -1.206 -0.604 -1.353"}}, {"species": "IrMeF3⁺", "spin": "singlet", "spins_relaxed": ["singlet", "triplet", "quintet"], "electronic_energies_of_other_low_spins_over_this_one_eV": {"triplet": {"ωB97M-V": 0.19, "PBE0-D3(BJ)": 0.12, "r²SCAN-D4": 0.05, "B2GP-PLYP-D3(BJ)": 0.25}}, "starts_relaxed": {"by the learned potential": 40, "by DFT": 17}, "in_ωB97X-D3(BJ)": {"parts": [{"part": "Ir", "count": 1, "Hirshfeld_charge_e": 0.89}, {"part": "Me", "count": 1, "distances_Å": {"Ir–C": 2.046}, "Hirshfeld_charge_e": 0.25}, {"part": "F", "count": 3, "distances_Å": {"Ir–F": 1.789}, "Hirshfeld_charge_e": -0.05}], "angles_degrees": {"C–Ir–F": [94, 95], "F–Ir–F": [119, 120]}, "zero_point_energy_eV": 1.202, "harmonic_wavenumbers_cm⁻¹": "114 150 157 175 185 187 549 786 787 788 912 914 1338 1433 1434 3067 3204 3204", "atoms_Å": "Ir 0.000 0.000 0.000; C 0.182 0.649 1.932; H -0.148 -0.185 2.553; H -0.466 1.522 2.008; H 1.238 0.888 2.063; F 0.668 1.500 -0.710; F 1.071 -1.415 0.224; F -1.774 -0.217 0.093"}}, {"species": "IrMeF3⁻", "spin": "triplet", "⟨S²⟩_in_ωB97M-V": 2.01, "spins_relaxed": ["singlet", "triplet"], "electronic_energies_of_other_low_spins_over_this_one_eV": {"singlet": {"ωB97M-V": 0.39, "PBE0-D3(BJ)": 0.38, "r²SCAN-D4": 0.36, "B2GP-PLYP-D3(BJ)": 0.41, "note": "This is a mixture of spins (⟨S²⟩ is 1.00 in ωB97M-V), so the pure singlet's gap may differ much. It's probably about twice as large."}}, "starts_relaxed": {"by the learned potential": 40, "by DFT": 15}, "in_ωB97X-D3(BJ)": {"parts": [{"part": "Ir", "count": 1, "Hirshfeld_charge_e": 0.25, "Hirshfeld_spin": 1.63}, {"part": "Me", "count": 1, "distances_Å": {"Ir–C": 2.06}, "Hirshfeld_charge_e": -0.26, "Hirshfeld_spin": 0.01}, {"part": "F", "count": 2, "distances_Å": {"Ir–F": 1.881}, "Hirshfeld_charge_e": -0.28, "Hirshfeld_spin": 0.15}, {"part": "F", "count": 1, "distances_Å": {"Ir–F": 2.018}, "Hirshfeld_charge_e": -0.43, "Hirshfeld_spin": 0.06}], "angles_degrees": {"C–Ir–F": [88, 91, 180], "F–Ir–F": [90, 91, 179]}, "zero_point_energy_eV": 1.134, "harmonic_wavenumbers_cm⁻¹": "118 161 164 201 229 242 474 559 606 616 768 778 1253 1461 1471 3013 3074 3105", "atoms_Å": "Ir 0.000 0.000 0.000; C 0.477 0.661 1.892; H 0.086 -0.020 2.659; H 0.044 1.652 2.060; H 1.564 0.734 2.027; F -0.883 1.618 -0.377; F 0.890 -1.610 0.396; F -0.460 -0.662 -1.850"}}], "notes_on_the_results": {"doubts": ["The spin–orbit shift, which is only rough for a transition metal's ions, is 0.40 eV for e⁻ + IrMeF3 → IrF3⁺ + CH3 + 2 e⁻.", "The doublet of IrMeF3 lies too close to its quartet to be sure of its spin.", "The methods disagree on the spin of IrF3⁺: the quartet is lower in PBE0-D3(BJ) and r²SCAN-D4, by up to 0.18 eV. The relaxed IrF3⁺ is taken as the doublet in every method.", "The doublet of IrF3⁻ lies too close to its quartet to be sure of its spin.", "In the reference determinant of CCSD(T), IrMeF3⁺ at the neutral's structure is a mixture of spins (⟨S²⟩ is 2.32, against 2.00 for a pure triplet), which makes CCSD(T) and B2GP-PLYP-D3(BJ) less sure."]}, "run_times": ["search over shapes, conformers and spins, with the learned potential OrbMol-v2, 2 runs (7 to 8 atoms): 29 to 33 s each on 4 vCPUs (AMD EPYC).", "ωB97X-D3(BJ) relaxations of a neutral species, with its vibrations, and its single points in four functionals and with spin–orbit coupling, and its ions at that structure, its Hartree–Fock orbitals and its dipole in small fields, in PySCF (8 atoms): 1,263 s on 8 vCPUs (AMD EPYC).", "CCSD(T) in a quadruple-zeta basis, in PySCF, 18 runs (4 to 8 atoms): 264 to 3,055 s each on 16 vCPUs (AMD EPYC, Intel Xeon).", "search over the ions' shapes, conformers and spins, with the learned potential OrbMol-v2, 4 runs (4 to 8 atoms): 24 to 44 s each on 4 vCPUs (AMD EPYC, Intel Xeon).", "ωB97X-D3(BJ) relaxations of a cation, with its vibrations, and its single points in four functionals and with spin–orbit coupling, in PySCF (8 atoms): 814 s on 8 vCPUs (AMD EPYC).", "ωB97X-D3(BJ) relaxations of an anion, with its vibrations, and its single points in four functionals and with spin–orbit coupling, in PySCF (8 atoms): 1,615 s on 8 vCPUs (AMD EPYC).", "ωB97X-D3(BJ) relaxations of a neutral species, with its vibrations, and its single points in four functionals and with spin–orbit coupling, and its ions at that structure, its Hartree–Fock orbitals and its dipole in small fields, in PySCF, 4 runs (1 to 7 atoms): 14 to 1,314 s each on 4 vCPUs (AMD EPYC).", "ωB97X-D3(BJ) relaxations of a cation, with its vibrations, and its single points in four functionals and with spin–orbit coupling, in PySCF, 4 runs (1 to 7 atoms): 10 to 1,813 s each on 4 vCPUs (AMD EPYC).", "ωB97X-D3(BJ) relaxations of an anion, with its vibrations, and its single points in four functionals and with spin–orbit coupling, in PySCF, 4 runs (1 to 7 atoms): 13 to 1,181 s each on 4 vCPUs (AMD EPYC).", "CCSD(T) in a quadruple-zeta basis, in PySCF, 6 runs (1 to 4 atoms): 7 to 14 s each on 4 vCPUs (AMD EPYC)."]}